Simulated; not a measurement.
{"formula": "Ag3Bi7S12", "space_group": "C2/m", "property": "spin–orbit splittings at the band edges", "method": {"name": "r²SCAN with spin–orbit coupling", "program": "dft", "known_error": "In our tests on 11 semiconductors with no atom heavier than tellurium, r²SCAN's split-off energies were typically 5% under the measured ones (in Carrier and Wei, arXiv:cond-mat/0403409), while its gaps are usually too narrow, and its spin splittings have had only one test against measurement (Sakano et al., arXiv:1205.3005)."}, "notes": ["The bands, and so the gap, were made self-consistent with spin–orbit coupling, with no atom moved.", "The crystal has an inversion, which with time reversal keeps every level twofold, so no band's spins are split.", "Coordinates of k are in the reciprocal axes of the conventional cell.", "The remaining notes are on the crystal's structure and ground state.", "The ground state's two gaps alone don't show whether spin–orbit coupling has inverted the bands.", "r²SCAN puts Cu's and Ag's filled d levels too high, so such a compound's gap is typically 0.6 to 1.1 eV too narrow, and can close.", "With spin–orbit coupling a gap in r²SCAN is usually too narrow, unless the bands are inverted, so it needn't be nearer the real one than the gap without."], "caution": "Some of these results are doubtful; see the notes after them.", "structure": {"cell": {"a": 13.394, "b": 4.044, "c": 20.38, "beta": 101.67}, "sites": [["Ag", "2a", 0, 0, 0], ["Ag", "4i", 0.2966, 0, 0.5849], ["Bi", "2c", 0, 0, 0.5], ["Bi", "4i", 0.0792, 0, 0.2335], ["Bi", "4i", 0.2408, 0, 0.9117], ["Bi", "4i", 0.3822, 0, 0.3279], ["S", "4i", 0.0241, 0, 0.3672], ["S", "4i", 0.1241, 0, 0.1123], ["S", "4i", 0.2736, 0, 0.7071], ["S", "4i", 0.3496, 0, 0.4689], ["S", "4i", 0.3615, 0, 0.0287], ["S", "4i", 0.4341, 0, 0.2051]], "relaxed_in": "r²SCAN", "starting_structure": "a calculated one from the Materials Project"}, "values": {"r²SCAN_gap_without_the_coupling_eV": 0.8, "r²SCAN_gap_with_the_coupling_eV": 0.33, "valence_top_at": "zone-boundary point k = (1, 0, 0)", "conduction_bottom_at": "near k = (0.92, 0, −0.08)", "valence_spin_splitting_meV": 0, "valence_spin_splitting_coefficient_α_eV_Å": 0, "conduction_spin_splitting_meV": 0, "conduction_spin_splitting_coefficient_α_eV_Å": 0}, "ground_state": {"method": "r²SCAN", "program": "dft", "energy_above_hull_meV_per_atom": 4, "magnetic_order": "none"}, "notes_on_the_results": {"notes": ["In so narrow a gap the coupling may have inverted the bands, which this calculation doesn't check.", "Without the coupling, neither edge is a threefold level that lies clear of the other bands, so no split-off energy is given."]}, "run_times": {"this_property": ["r²SCAN+SOC single point with band energies (22 atoms, 40 k-points, with a search for the band edges over many further k-points): 32 s on 16 vCPUs (AMD EPYC)."]}}